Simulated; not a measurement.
{"formula": "Y3Al4Si6", "space_group": "P-3m1", "property": "relaxed structure and formation energy", "method": {"name": "r²SCAN", "program": "dft", "known_error": "On alloys and other crystals with few anions or none in our tests, it missed measured formation enthalpies by 0.05 eV per atom and volumes by 1.5% on average. Its competing phases and elements may have used any of our builds. Put on one zero, their energies agreed within 0.13 meV per atom in nine of ten, but about one magnetic run in fifty ended in another state."}, "notes": ["A learned potential took the relaxation's first steps, and DFT finished it. No distortion of lower symmetry was looked for, except any that an order of spins or orbitals brings, so the crystal may be unstable against one.", "The hull is built from a list of measured and predicted phases of these elements, in the same method. Most of those were relaxed by a learned potential and then loosely by DFT, which in a few left the potential's cell as it was.", "In our tests the cohesive energies of 22 transition metals missed by 0.4 eV per atom on average, and a compound carries its elements' errors in proportion.", "The states at the Fermi level are averaged over about 0.1 eV.", "A label such as Y1 counts that element's sites, in the structure's order.", "The formation energy is relative to hcp Y (ferromagnetic in r²SCAN, unlike the real metal; the moments lower that metal by about 40 meV per Y atom), fcc Al and diamond Si.", "Our list of phases has no other structure of this formula, so none was compared."], "values": {"formation_energy_eV_per_atom": -0.459, "energy_above_hull_meV_per_atom": 8, "cohesive_energy_eV_per_atom": 4.67, "band_gap_eV": 0.0, "states_at_fermi_level_per_eV_per_atom": 0.3, "unenhanced_sommerfeld_coefficient_mJ_per_K2_per_mol_of_atoms": 0.7, "density_g_per_cm3": 3.51, "volume_Å3_per_atom": 19.77, "magnetic_order": "none", "dimensions_of_bonding": 3, "is_polar": false, "nearest_neighbours_Å": {"Si–Si": 2.39, "Al–Si": 2.48, "Y–Si": 2.95}, "neighbours": {"Y1": "6 Si at 2.95 Å and 6 Al at 3.40 Å", "Y2": "9 Si (3 at 3.00, 3 at 3.01 and 3 at 3.09 Å) and 3 Al at 3.46 Å", "Al1 and Al2": "4 Si at 2.48 to 2.54 Å, 3 Al at 3.03 Å and 3 Y at 3.40 to 3.46 Å", "Si1 and Si3": "4 Al at 2.48 to 2.54 Å and 3 Y at 2.95 to 3.01 Å", "Si2": "3 Si at 2.39 Å and 6 Y (3 at 3.00 and 3 at 3.09 Å)"}, "shortest_distances_of_other_pairs_Å": {"Y–Y": 3.78}, "lowest_mixture_of_other_formulas": [{"formula": "YAlSi", "space_group": "Cmcm", "share_of_atoms": 0.462, "formation_energy_eV_per_atom": -0.667, "structure_is_from": "the Materials Project"}, {"formula": "YAl2Si2", "space_group": "P-3m1", "share_of_atoms": 0.385, "formation_energy_eV_per_atom": -0.414, "structure_is_from": "the Materials Project"}, {"formula": "Si", "share_of_atoms": 0.154}], "energy_above_that_mixture_meV_per_atom": 8}, "structure": {"cell": {"a": 4.137, "c": 17.345}, "sites": [["Y", "1a", 0, 0, 0], ["Y", "2c", 0, 0, 0.391], ["Al", "2d", "1/3", "2/3", 0.1393], ["Al", "2d", "1/3", "2/3", 0.7533], ["Si", "2d", "1/3", "2/3", 0.285], ["Si", "2d", "1/3", "2/3", 0.5039], ["Si", "2d", "1/3", "2/3", 0.8998]], "relaxed_in": "r²SCAN", "before_relaxation": {"source": "a guess, made by putting other elements into another crystal's structure, and relaxing or resizing it with learned potentials", "space_group": "P-3m1", "cell": {"a": 4.149, "c": 17.368}, "sites": [["Y", "1a", 0, 0, 0], ["Y", "2c", 0, 0, 0.3891], ["Al", "2d", "1/3", "2/3", 0.1394], ["Al", "2d", "1/3", "2/3", 0.7531], ["Si", "2d", "1/3", "2/3", 0.2849], ["Si", "2d", "1/3", "2/3", 0.5038], ["Si", "2d", "1/3", "2/3", 0.9001]]}}, "notes_on_the_results": {"notes": ["The relaxed crystal is itself among the listed phases, one built by analogy with a form of Pr₃Al₄Si₆.", "No lower state came from starting with parallel or opposed spins."]}, "run_times": {"relaxation_and_ground_state": ["The learned potential PET-MAD, first guess at the structure, which DFT may not use (13 atoms): 15 s on 4 vCPUs (AMD EPYC).", "r²SCAN single point, 7 runs (13 atoms): from 9 s (162 k-points, light settings) to 21 s (162 k-points, spin-polarised, light settings) on 4 vCPUs (AMD EPYC), summing to 93 s.", "r²SCAN single point, 4 runs: from 7 s (13 atoms, 441 k-points) to 15 s (26 atoms, 100 k-points, spin-polarised, light settings) on 16 vCPUs (AMD EPYC), summing to 45 s.", "r²SCAN relaxation (13 atoms, 225 k-points, 5 steps): 8 s on 16 vCPUs (AMD EPYC).", "r²SCAN single point with band energies (13 atoms, 225 k-points, bands at 115 k-points): 10 s on 16 vCPUs (AMD EPYC).", "Together these used 24 vCPU-minutes."]}}